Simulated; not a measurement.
{"film": "amorphous In–Ga–Zn oxide (In:Ga:Zn = 1:4:1)", "defect": "one H in an oxygen vacancy", "method": "Plane-wave PAW DFT in VASP 6.6.1, with the potentials In_d, Ga_d_GW, Zn, O and H, at 450 eV, in a periodic amorphous cell of about 72 metal atoms, made self-consistent at the one k-point (¼, ¼, ¼). Each run begins with a rough one in PBEsol, which in a charged cell gives a BRMIX warning, as it starts from neutral atoms. Every run is a single point at a structure that r²SCAN relaxed in our DFT code, in a cell that a learned potential had quenched. A defect's structure is a minimum from a search about one site. It needn't be the lowest there, nor its charge the stable one. The cell has one defect for about 100 O, and a uniform background cancels any charge. Its O are matched to the perfect film's by the least movement, which also names any vacant site, and a distance from the defect is from the nearest of that site and its H. r²SCAN and LAK are meta-GGAs, and HSE06 is a screened hybrid. A quadrupole coupling, as NMR sees it, is C_Q = eQV_zz/h, where V_zz is the largest principal value in size of the electric field gradient at the nucleus, with the atoms at rest and no spin. η is that tensor's asymmetry, from 0 to 1, and near 1 the sign of C_Q means little. Q is 2.85783 for ²H, −25.58 for ¹⁷O, 772 for ¹¹⁵In, 107 for ⁷¹Ga and 122 for ⁶⁷Zn, in mb (Pyykkö, Mol. Phys. 116, 1328, 2018), the last good to 8%. The cores are frozen, so their polarisation is left out. The atoms described are any H, any hydroxyl's O, the nearest metal to any H on metal and, where electrons are trapped, the nearby metal or pair of metals whose spheres gain most s electrons in r²SCAN. Beside an H, those must also match the metals that hold the electrons in our DFT code. If that leaves no O or no metal, the most changed one is added, which is that within 4 Å whose 1s level the defect moves most, up or down. In, Ga and Zn count as bonded to O within 2.65, 2.35 and 2.5 Å, and to H within 2.45, 2.2 and 2.25, and H to O within 1.3.", "film's_making": "The film is modelled by 8 cubic, periodic and stoichiometric cells of 174 atoms, with no surface and no hydrogen of their own. A learned potential cooled each from a melt, at 10 K/ps from 1,900 to 700 K, at no pressure. r²SCAN relaxed the cells to zero pressure, though a cube keeps a shear stress of about 1 GPa, and aged them: it put a vacancy (neutral, and +2) or a proton at each O, or a hydride beside each metal atom, relaxed, undid that and relaxed again, and kept any form that was over 0.04 eV lower with no O–O or metal–metal bond. A wider search can still find lower ones. A sputtered or ALD film isn't made so, and its structure may differ.", "known_errors": "Against PySCF's r²SCAN with all electrons in 11 small molecules, the gradients at In, Ga and Zn were on average 10 to 12% too small with the usual potentials, and 2 to 4% with semicore ones, which free the next s and p shells. With either they were about 4% too small at O, and 3% too large at H. In four cells of amorphous InGaZnO₄, semicore potentials raised In's by 10%, Ga's by 9% and Zn's by 4%. No value here is corrected for that. In five defects' cells with the usual potentials, a cutoff of 600 eV or four k-points moved an element's in r²SCAN by under 1% on average. No larger cell was tried, and no second code has repeated a film.", "lab_check": "Against seven measured couplings of Zn, Ga and O in crystalline oxides and hydroxides, r²SCAN's median miss was 20%, which misses our bar of 15%, LAK's 20% and HSE06's 18%. r²SCAN's were 20 to 26% too small at three Ga, 43% at the one Zn, and up to 17% too large at three O. With semicore potentials, which we tried afterwards, its median miss was 18%. We found none at In or H, or in a film.", "series": "Quadrupole couplings: single H atoms in oxygen vacancies in amorphous In–Ga–Zn oxide (In:Ga:Zn = 1:4:1)", "cell": {"name": "cell 6, site 136", "atoms_with_no_defect": "In12 Ga48 Zn12 O102", "side_Å": 13.08, "film's_density_g/cm³": 5.53}, "charge": "+1", "hydrogen_is": "H on metal", "metals_about_the_vacant_site_in_the_perfect_film": "InGaZn", "atoms_within_4_Å_of_the_defect_or_described_below,_by_their_numbers_in_this_cell,_xyz_in_Å": "the vacant site: -0.71 -0.22 0.22; H 173: 0.00 0.00 0.00; Ga 57: -0.11 -1.04 -1.35; In 3: 0.74 0.08 1.72; Zn 71: -2.73 -1.11 0.22; O 85: -1.45 -2.11 -0.80; O 86: -0.15 0.22 -2.64; O 77: 0.28 2.18 1.64; O 112: 1.46 -2.03 -1.40; O 104: 1.74 -1.91 1.39; O 146: 2.98 0.24 0.69; O 94: -3.44 0.09 -1.14; O 130: -2.76 1.98 1.19; O 134: -2.98 -0.49 2.42; O 82: -0.17 -0.81 3.34; Ga 16: 2.85 -1.52 -0.25; Zn 66: 0.92 1.87 -2.50; O 137: 2.22 2.42 -1.13; Ga 46: -1.26 3.05 1.29; Zn 62: 0.37 -3.32 1.64; In 10: -3.17 2.16 -0.96; O 89: -1.54 -3.53 1.53; O 109: -1.53 3.44 -0.49; Ga 37: 3.52 1.21 -0.78; O 167: 2.16 0.86 3.20; O 103: 3.56 -0.33 -1.74; Ga 50: -3.34 1.29 2.79; Ga 47: -1.84 -1.42 3.84", "nuclei": [{"nucleus": "²H of atom 173", "is": "an H on metal", "neighbours_(and_how_many_O_each_metal_has)": "Ga at 1.71 Å (3 O), In at 1.87 Å (5 O); nearest O at 2.66 and 2.68 Å", "C_Q_MHz": {"r²SCAN": 0.075, "LAK": 0.078, "HSE06": 0.077}, "η": {"r²SCAN": 0.15, "LAK": 0.15, "HSE06": 0.15}}, {"nucleus": "¹⁷O of atom 85", "is": "the most changed O within 4 Å", "neighbours_(and_how_many_O_each_metal_has)": "Ga at 1.79 Å (3 O), Zn at 1.92 Å (4 O), In at 2.22 Å (6 O)", "from_the_defect_Å": 2.28, "in_the_perfect_film": "Ga at 1.82 Å (4 O), Zn at 2.00 Å (4 O), In at 2.12 Å (6 O)", "moved_from_there_Å": 0.5, "in_the_perfect_film_in_r²SCAN": {"C_Q_MHz": -4.36, "η": 0.91}, "C_Q_MHz": {"r²SCAN": 5.44, "LAK": 5.03, "HSE06": 5.65}, "η": {"r²SCAN": 0.5, "LAK": 0.52, "HSE06": 0.52}}, {"nucleus": "⁷¹Ga of atom 57", "is": "the nearest metal to an H on metal", "neighbours": "O at 1.79, 1.81 and 1.86 Å; H at 1.71 Å; nearest metal Zn at 3.05 Å", "from_the_defect_Å": 1.71, "in_the_perfect_film": "O at 1.82, 1.83, 1.85 and 1.89 Å; nearest metal Zn at 2.71 Å", "moved_from_there_Å": 0.17, "in_the_perfect_film_in_r²SCAN": {"C_Q_MHz": -16.7, "η": 0.61}, "C_Q_MHz": {"r²SCAN": 27.2, "LAK": 27.1, "HSE06": 28.6}, "η": {"r²SCAN": 0.93, "LAK": 0.94, "HSE06": 0.93}}], "other_atoms_within_4_Å": {"columns": "the atom (and its neighbours), its distance from the defect in Å, C_Q in MHz in the perfect film in r²SCAN, the same here in r²SCAN, LAK and HSE06, and η here in r²SCAN", "rows": ["In 3 (5 O and 1 H, was 6 O) 1.87 239 167 166 176 0.63", "Zn 71 (4 O) 2.21 -18.5 27.3 27.8 27.6 0.44", "O 86 (Ga2Zn) 2.66 4.87 4.81 4.46 4.97 0.49", "O 77 (InGaZn) 2.74 4.54 4.88 4.48 5.11 0.66", "O 112 (InGa2) 2.87 6.68 6.76 6.39 6.93 0.17", "O 104 (InGaZn2) 2.94 -2.00 -1.95 -1.86 2.03 0.99", "O 146 (InGa3) 3.07 3.20 2.89 2.69 3.01 0.26", "O 94 (InGaZn) 3.07 5.65 5.92 5.48 6.13 0.68", "O 130 (InGa2) 3.16 5.23 4.82 4.41 5.07 0.28", "O 134 (Ga3Zn, was Ga3) 3.18 3.75 -2.03 -1.91 -2.13 0.98", "O 82 (InGaZn) 3.22 4.64 5.08 4.79 5.30 0.68", "Ga 16 (5 O) 3.24 -11.6 -10.8 -10.9 -11.2 0.73", "Zn 66 (4 O) 3.25 -21.9 -19.4 -19.5 -20.2 0.69", "O 137 (Ga2Zn) 3.47 4.98 5.05 4.69 5.24 0.35", "Ga 46 (4 O) 3.49 -17.7 -14.7 -14.7 -15.2 0.65", "Zn 62 (4 O) 3.58 -23.3 -21.8 -22.0 -22.6 0.94", "In 10 (5 O) 3.62 179 168 165 177 0.50", "O 89 (InGaZn) 3.66 4.20 4.65 4.41 4.79 0.50", "O 109 (InGa2) 3.80 4.93 4.82 4.35 5.12 0.25", "Ga 37 (4 O) 3.80 20.5 20.4 20.3 21.0 0.51", "O 167 (InGaZn2) 3.96 -2.01 -1.97 -1.86 -2.06 0.62", "O 103 (InGa2) 3.98 4.47 4.50 4.12 4.74 0.51", "Ga 50 (4 O) 3.98 -9.0 -12.6 -12.5 -13.0 0.81", "Ga 47 (5 O) 3.98 16.0 -18.4 -18.6 -19.2 0.96"]}, "run_times": ["r²SCAN ground state, with core levels and field gradients, in VASP, 2 runs (174 atoms): 579 to 763 s each on 16 vCPUs (AMD EPYC, Intel Xeon).", "LAK ground state, with core levels and field gradients, in VASP (174 atoms): 1,101 s on 16 vCPUs (AMD EPYC).", "HSE06 ground state, with core levels and field gradients, in VASP (174 atoms): 4,263 s on 16 vCPUs (Intel Xeon)."]}